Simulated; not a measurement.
{"property": "segregation of a dopant, solute or vacancy to a planar fault", "host": "Al", "host_structure": "fcc", "fault": "intrinsic stacking fault on (1 1 1)", "guest": "Ir on a site of Al", "series": ["Guests on sites of Al at the intrinsic stacking fault on (1 1 1) in fcc Al"], "definition": "A segregation energy is that of the cell with the guest at a site, less that with it at the reference, 12.7 Å from the fault's middle. A negative one means that the fault binds the guest.", "method": "r²SCAN in VASP 6.6.1, with plane waves and PAW, in a fixed periodic cell of 132 sites, in which the faults lie 25 Å apart and the guest 9.8 Å from its images. The learned potential PET-MAD, which knows no charge, relaxed 15 starts, with the guest or its neighbours pushed off each site. r²SCAN relaxed every atom, from each ideal site, with no shake to break a start's symmetry. It took the PAW files Al and Ir_sv_GW, and our own optimiser moved the atoms. Any Bader charges are critic2's, on VASP's grid, and any moments are within the PAW spheres. The plane waves had a cutoff of 400 eV, with Gaussian smearing of 0.2 eV, and energies are taken to zero width. It was relaxed on 4×4×1 k-points, and its energy is on 10×10×3. Each final structure was run with and without spin, on the coarser mesh, and the lower state kept. PBEsol and RPBE repeated the main sites as single points on r²SCAN's structures, at 400 and 400 eV. The structures were scaled by 1.007 for PBEsol and 1.018 for RPBE, which brings the pure host to that functional's own volume. There is no spin–orbit coupling, and no vibration or temperature. Neighbours are listed out to 3.44 Å, or to 1.22 times the nearest one's distance if that is more. The clean fault's and the perfect crystal's values are from smaller cells, with their own meshes and cutoffs.", "known_errors": "No segregation energy has been checked directly. The changes that they imply in an intrinsic fault's energy missed their check against four measured alloys of Cu and Ag, with 5 to 10% of solute: all fell, as measured, but the median error was 75% (8 mJ/m²), and the three of Cu fell too far. Wider or longer cells, or denser k-meshes, moved the energies of ten substitutional solutes in nonmagnetic elemental metals by 0.005 eV (5%) on average, and at most by 0.02. Larger cells weren't tried in compounds. A search with three times the starts and no symmetry changed one of 13 cases drawn at random, none of them an interstitial, by over 0.01 eV. That was Ni in TiN, by 0.06, which can leave its site in several directions. A metal's expansion is an estimate, corrected by the finer mesh's stress and a guessed stiffness, and can differ by 0.05 Å from its relaxed structure's. Any checks and tests that are quoted were made in another program, our DFT code, on like cells. On six nonmagnetic solutes in metals, the two programs' segregation energies differed on average by 0.005 eV (6%) in r²SCAN, and 0.006 (9%) in PBEsol and RPBE.", "doubts": ["Some of these results are doubtful; see the notes after them."], "segregation_energy_on_the_site_nearest_the_fault's_middle_eV": {"r2SCAN": 0.088, "PBEsol": 0.097, "RPBE": 0.095}, "agreement": "The methods agree on the sign. They span 0.009, or 10% of their mean size.", "lowest_site_near_the_fault": {"height_ang": -5.78, "segregation_energy_eV": {"r2SCAN": -0.075, "PBEsol": -0.084, "RPBE": -0.085}}, "sites": [{"height_ang": -1.17, "segregation_energy_eV": {"r2SCAN": 0.088, "PBEsol": 0.097, "RPBE": 0.095}, "r2SCAN": {"without_the_guest": {"stacking": "hexagonal", "neighbours_ang": "6 Al at 2.821, 3 Al at 2.832, 3 Al at 2.846"}, "neighbours_ang": "3 Al at 2.700, 6 Al at 2.763, 3 Al at 2.824", "move_off_the_site_ang": 0.07, "bader_charge_e": -4.0, "segregation_on_the_coarser_mesh_eV": 0.102}}, {"height_ang": -3.48, "segregation_energy_eV": {"r2SCAN": 0.14, "PBEsol": 0.135, "RPBE": 0.129}, "r2SCAN": {"without_the_guest": {"stacking": "cubic", "neighbours_ang": "3 Al at 2.816, 6 Al at 2.821, 3 Al at 2.832"}, "neighbours_ang": "3 Al at 2.702, 6 Al at 2.759, 3 Al at 2.820", "move_off_the_site_ang": 0.06, "bader_charge_e": -4.0, "segregation_on_the_coarser_mesh_eV": 0.159}}, {"height_ang": -5.78, "segregation_energy_eV": {"r2SCAN": -0.075, "PBEsol": -0.084, "RPBE": -0.085}, "r2SCAN": {"without_the_guest": {"stacking": "cubic", "neighbours_ang": "3 Al at 2.816, 9 Al at 2.821"}, "neighbours_ang": "3 Al at 2.723, 6 Al at 2.759, 3 Al at 2.780", "move_off_the_site_ang": 0.04, "bader_charge_e": -4.2, "segregation_on_the_coarser_mesh_eV": -0.065}}, {"height_ang": -10.39, "segregation_energy_eV": {"r2SCAN": -0.032}, "r2SCAN": {"without_the_guest": {"stacking": "cubic", "neighbours_ang": "12 Al at 2.822"}, "neighbours_ang": "3 Al at 2.751, 3 Al at 2.756, 6 Al at 2.762", "move_off_the_site_ang": 0.01, "bader_charge_e": -4.1, "segregation_on_the_coarser_mesh_eV": -0.031}}, {"height_ang": -12.69, "role": "the reference", "stands_at_eV": 0.0, "r2SCAN": {"without_the_guest": {"stacking": "cubic", "neighbours_ang": "12 Al at 2.822"}, "neighbours_ang": "6 Al at 2.754, 6 Al at 2.761", "move_off_the_site_ang": 0.0, "bader_charge_e": -4.1}}], "change_in_the_fault's_energy_for_each_percent_of_those_sites_mJ_per_m2": {"about": "It's an estimate for dilute guests spread at random, with no segregation. One part sums the energies on the 6 atomic planes of Al nearest the fault, and is uncertain by about 4.5, from the reference alone. The other is from the clean fault's energies in our DFT code under biaxial strains of ±2%, as each per cent changes the lattice by −0.154%, taken as alike along all axes.", "r2SCAN": 7.2, "its_parts": {"from_the_sites": 7.1, "from_the_lattice": 0.0}}, "relaxation_volume_at_the_reference_from_the_cell's_pressure_r2SCAN_ang3": -7.3, "clean_fault_r2SCAN": {"energy_mJ_per_m2": 161, "expansion_along_the_normal_ang": 0.05, "volume_for_each_site_ang3": 15.9}, "perfect_crystal_r2SCAN": {"space_group": "Fm-3m (225)", "unstrained_cell_to_which_the_indices_refer": {"a_ang": 3.989, "b_ang": 3.989, "c_ang": 3.989, "alpha": 90.0, "beta": 90.0, "gamma": 90.0}, "bulk_modulus_at_fixed_shape_and_sites_GPa": 93}, "structures_r2SCAN": {"about": "The atoms are those nearest the guest, in Å from it, with z along the fault's normal.", "cell_ang": [[8.462, -4.885, 0.0], [0.0, 9.771, 0.0], [0.0, 0.0, 25.387]], "at_a_height_of_-1.17_ang": ["Ir 0.000 0.000 0.000", "Al 1.385 0.800 -2.175", "Al 0.000 -1.600 -2.175", "Al -1.385 0.800 -2.175", "Al 1.358 2.405 0.072", "Al 2.762 -0.026 0.072", "Al -1.403 -2.379 0.072", "Al 1.403 -2.379 0.072", "Al -2.762 -0.026 0.072", "Al -1.358 2.405 0.072", "Al 1.381 0.797 2.331", "Al 0.000 -1.594 2.331", "Al -1.381 0.797 2.331", "Al -2.867 -1.655 -2.240", "Al 2.867 -1.655 -2.240", "Al 0.000 3.311 -2.240", "Al -2.854 -1.648 2.402", "Al 2.854 -1.648 2.402", "Al 0.000 3.296 2.402", "Al 0.000 0.000 4.656", "Al -1.411 -0.815 -4.490", "Al 0.000 1.629 -4.490", "Al 1.411 -0.815 -4.490", "Al 2.788 3.238 -2.213", "Al 4.198 0.795 -2.213", "Al -1.410 -4.034 -2.213", "Al 1.410 -4.034 -2.213", "Al -4.198 0.795 -2.213", "Al -2.788 3.238 -2.213", "Al 4.226 2.440 0.072"], "at_the_reference": ["Ir 0.000 0.000 0.000", "Al 1.381 0.797 -2.245", "Al -1.381 -0.797 2.245", "Al 1.381 -0.797 2.245", "Al 0.000 -1.594 -2.245", "Al 0.000 1.594 2.245", "Al -1.381 0.797 -2.245", "Al 1.381 2.391 0.000", "Al 2.761 0.000 0.000", "Al -1.381 -2.391 0.000", "Al 1.381 -2.391 0.000", "Al -2.761 0.000 0.000", "Al -1.381 2.391 0.000", "Al 2.856 1.649 2.299", "Al -2.856 -1.649 -2.299", "Al 0.000 -3.298 2.299", "Al 2.856 -1.649 -2.299", "Al -2.856 1.649 2.299", "Al 0.000 3.298 -2.299", "Al 1.410 0.814 4.558", "Al -1.410 -0.814 -4.558", "Al 0.000 -1.628 4.558", "Al 1.410 -0.814 -4.558", "Al -1.410 0.814 4.558", "Al 0.000 1.628 -4.558", "Al -4.201 -0.799 2.283", "Al 2.792 3.238 -2.283", "Al -2.792 -3.238 2.283", "Al 4.201 0.799 -2.283", "Al -1.408 -4.037 -2.283"]}, "notes_on_the_results": {"doubts": ["A relaxation ended before it had converged.", "The two farthest sites differ by 0.032 eV, or 23% of the largest energy near the fault, so the reference is that uncertain."]}, "run_times": ["r²SCAN relaxation of the perfect crystal, in VASP (1 atoms): 258 s on 16 vCPUs (AMD EPYC).", "r²SCAN relaxation of a fault, with single points of it and of the perfect crystal, in VASP (11 atoms): 968 s on 32 vCPUs (AMD EPYC).", "a search of a guest's sites and forms on the learned potential PET-MAD (132 atoms): 51 s on 16 vCPUs (AMD EPYC).", "r²SCAN runs of the wide cell without a guest, in VASP, 2 runs (132 atoms): 4,060 to 7,874 s each on 32 vCPUs (AMD EPYC).", "r²SCAN relaxation and single point of a guest at one site, in VASP, 5 runs (132 atoms): 5,043 to 17,241 s each on 32 vCPUs (AMD EPYC).", "PBEsol search for the perfect crystal's volume, in VASP (1 atoms): 50 s on 16 vCPUs (AMD EPYC).", "PBEsol single points on r²SCAN's structures, in VASP, 4 runs (132 atoms): 2,433 to 3,860 s each on 32 vCPUs (AMD EPYC, Intel Xeon).", "RPBE search for the perfect crystal's volume, in VASP (1 atoms): 55 s on 16 vCPUs (AMD EPYC).", "RPBE single points on r²SCAN's structures, in VASP, 4 runs (132 atoms): 4,289 to 5,996 s each on 32 vCPUs (AMD EPYC, Intel Xeon)."]}